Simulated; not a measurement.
{"formula": "Co2FeGa", "space_group": "Fm-3m", "property": "Bader charges", "method": {"name": "r²SCAN, with Bader's analysis of the density", "program": "our DFT code", "known_error": "In our tests on over 100 crystals, our DFT code's and VASP's mean charges of an element differed by 0.01 e in the median, and by about 0.3 e at most, in perchlorates, where our DFT code's match a calculation with all the electrons."}, "notes": ["A Bader charge is not an oxidation state: in a salt it's usually smaller, and in an alloy it also counts how the atoms share the space.", "Our own script averages the atoms' charges, and gives any maximum of the density on a bond between two like atoms of a non-metal or metalloid to those atoms.", "Electrons between the atoms, as in an electride, count as an atom's unless the density has a maximum there.", "The remaining notes are on the crystal's structure and ground state.", "r²SCAN can give a metal moments that are too large, or that the real one lacks, and can choose the wrong order."], "structure": {"cell": {"a": 5.671}, "sites": [["Co", "8c", 0.25, 0.25, 0.25], ["Fe", "4a", 0, 0, 0], ["Ga", "4b", 0.5, 0.5, 0.5]], "relaxed_in": "r²SCAN", "starting_structure": "a measured one from the Crystallography Open Database"}, "values": {"mean_charges_e": {"Co": -0.29, "Fe": 0.35, "Ga": 0.23}, "mean_basin_volumes_Å3": {"Co": 11.8, "Fe": 10.6, "Ga": 11.5}}, "ground_state": {"method": "r²SCAN", "program": "our DFT code", "energy_above_hull_meV_per_atom": 0, "magnetic_order": "ferromagnetic"}, "run_times": {"this_property": ["Our DFT code, r²SCAN single point with Bader charges (4 atoms, 17×17×17 k-mesh, spin-polarised): 37 s on 4 vCPUs (Intel Xeon)."]}}